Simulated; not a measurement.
{"formula": "Ti7Nb3Ga3Sb3", "space_group": "P-62m", "property": "magnetic moments under pressure", "method": {"name": "r²SCAN, from cells of slightly less and more volume with the shape and atoms relaxed, at 0 K", "program": "dft", "known_error": "In our tests of r²SCAN on three strongly magnetic metals, the net moment's fall with pressure was within 12% of the measured one in two of them, but three times too small in YFe₂, and in 29 crystals whose d ln m/d ln V was 1 or more, another meta-GGA found no magnetic order in half, and typically differed by a factor of two in the rest."}, "notes": ["The values leave out spin–orbit coupling.", "The remaining notes are on the crystal's structure and ground state.", "r²SCAN can give a metal moments that are too large, or that the real one lacks, and can choose the wrong order."], "caution": "Some of these results are doubtful; see the notes after them.", "structure": {"cell": {"a": 7.847, "c": 5.287}, "sites": [["Ti", "3f", 0.217, 0, 0], ["Ti", "4h", "1/3", "2/3", 0.2619], ["Nb", "3g", 0.7451, 0, 0.5], ["Ga", "3g", 0.3873, 0, 0.5], ["Sb", "3f", 0.5937, 0, 0]], "relaxed_in": "r²SCAN", "starting_structure": "a calculated one, made by putting other elements into a structure from the Materials Project or the Crystallography Open Database and relaxing it with the learned potential PET-OMat"}, "values": {"log_moment_slope_with_log_volume": 3.19, "hydrostatic_bulk_modulus_GPa": 135}, "ground_state": {"method": "r²SCAN", "program": "dft", "energy_above_hull_meV_per_atom": 77, "magnetic_order": "antiferromagnetic", "kind_of_order_is_decided_in_this_method": false}, "notes_on_the_results": {"notes": ["With 2% less and more volume (steps of 0.02 in ln V), and the shape and atoms relaxed, in the same magnetic order, the pressure changes by +2.82 and −2.58 GPa, which is a bulk modulus of 135 GPa. Each 1% of volume changes a by 0.32% and c by 0.36%.", "The integral of the spin density's size, which is 0.13 μB per atom, changes by −5.87% when squeezed and by +6.90% when stretched, so d ln m/d ln V is 3.19.", "Its elastic constants didn't settle whether the structure is mechanically stable, and these results are for it with its symmetry kept.", "The remaining notes are on the crystal's structure and ground state.", "The magnetic order is undecided, since the lowest states are too close to rank with confidence."]}, "run_times": {"this_property": ["r²SCAN relaxation in a fixed cell, 5 runs (32 atoms, 245 k-points, spin-polarised): from 82 s (2 steps) to 6.9 min (5 steps) on 16 vCPUs, summing to 21 min."]}}